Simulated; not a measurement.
{"title": "First ligand exchange, on GaAs(110), with one OH on each top Ga and one H on each top As: AlMe₃ monomer binds at O–H and loses Me as CH₄", "sort": "first ligand exchange", "process": "Steps of this sort occur in a precursor's half-cycle of atomic layer deposition. These molecules and this surface are one of many combinations that were calculated for comparison, and need not be a working process.", "equation": "O–H* + AlMe₃ → O–AlMe₂* + CH₄", "notation": "A star marks what is bound to the surface. Me is methyl. AlMe₃ arrives as a monomer. Such compounds can form dimers or chains, and the energies leave out what it takes to part those.", "surface": "GaAs(110), with one OH on each top Ga and one H on each top As", "molecules": ["AlMe₃, trimethylaluminium (TMA)", "CH₄, methane"], "series": [{"series": "on several surfaces: AlMe₃ monomer binds at X–H and loses Me as CH₄", "what_changes": "the surface", "here": "GaAs(110), with one OH on each top Ga and one H on each top As"}, {"series": "on GaAs(110), with one OH on each top Ga and one H on each top As: MMe₃ binds at O–H and loses Me as CH₄", "what_changes": "the central atom M", "here": "Al (monomer)"}], "method": {"slab": "The slab was cut from the bulk crystal, with 5 atomic layers and the same ending on its back. That and the lowest 2 atomic layers are held. The best arrangements from annealing with the learned potential PET-MAD-S were at most 0.01 eV lower in DFT. The cell has r²SCAN+rVV10's own lattice constants. For this record DFT relaxed all but the 42 held atoms of the slab's 96 (Ga₃₀As₃₀H₂₄O₁₂), in a periodic cell of 11.98 by 11.30 Å at 90° (1.35 nm²) that is 27.5 Å high.", "dft": "Plane-wave PAW DFT in our DFT code, with a cutoff of 540 eV (around which the plane waves fade out), a 2×2 mesh of k-points shifted from Γ by 0.5 and 0.5 of a step, Gaussian smearing of 0.01 eV and a dipole correction. Each gas is one molecule in a box, at the same cutoff. Structures were converged on r²SCAN+rVV10's own forces, to 0.03 eV/Å unless a doubt says otherwise, by our optimiser, in which a learned potential only chooses the next point. Each energy is then a single point with a search for lower electronic states, magnetic ones included. The values in HSE06-D3(BJ), rev-vdW-DF2, RPBE and ωB97M-V are such single points on r²SCAN+rVV10's structures, and not those methods' own minima or saddles. RPBE has no dispersion term, so can put a state that dispersion binds, as it does a large adsorbed molecule, far too high.", "search": "Paths were searched with the potential PET-MAD (PET-MAD-S 1.6, learned from r²SCAN without spin), with D3(BJ) added. From 4 choices of reacting atoms it relaxed 197 poses with the bonds half made, tried to climb from 32 of them to saddles, and drove the bonds from 20 other starts, and found 51 paths, repeats included. The choices were of these sorts: at an OH bonded to one Ga, with that group's own hydrogen; at an OH bonded to one Ga, with that group's own hydrogen, from a start that also touches an OH bonded to one Ga. A second learned potential made 162 further searches for saddles and relaxed 200 poses of the adsorbed gas. The path that is given began as the second potential's proposal. 6 of the lowest paths were then tried in DFT. The record gives one that runs downhill from the gas if there is one, and otherwise the lowest, preferring those without side reactions. Each saddle has a negative curvature in DFT, and was followed down on both sides. A lower path, or another reaction altogether, may exist. Any barrier between the gas and the path's start wasn't searched for in DFT.", "zero_point_terms": "They are harmonic, from the vibrations of 19 atoms at and around the reacting bonds, with all the others held. Each is for r²SCAN+rVV10's own states, and needn't suit a method whose value is between others.", "warnings": "The optimiser's points go through the program's interface for dynamics, which can warn of a trajectory's energy whenever the search jumps to an unrelated structure. A real change of electronic state at a given structure shows against its single point, and is then listed as a doubt."}, "known_errors": ["This sort of step missed our check against measurements. Against 4 measured apparent activation energies, of silanes with silica's OH and of water with Al–CH₃, with zero-point terms added, r²SCAN+rVV10 was off by 0.27 eV on average (31% of their mean size), and too low in 2. On the same structures the error was 0.26 eV (30%) in HSE06-D3(BJ), 0.28 eV (33%) in rev-vdW-DF2, 0.48 eV (56%) in RPBE. Of 5 differences over 0.3 eV between those cases, r²SCAN+rVV10 had the right sign in 3, and was off by 0.45 eV (55%) on average. One reference was measured in supercritical CO₂, and one is our slope through two measured rates. No barrier of a metal precursor, or on a nitride, was checked. As a rough test of energies, one molecule's ligand exchanges in r²SCAN+rVV10 released this share of a whole cycle's measured heat, which includes the film's condensation: 72% for Al₂O₃.", "In 97 random steps of this kind, searched with one potential, a second search with twice the tries found a path more than 0.1 eV lower, or one with no barrier, in 16, where barriers averaged 0.9 eV. Three slower ones hadn't ended, and neither search can find a mechanism that wasn't among its routes.", "On our structures, mostly of non-metals, VASP's single points repeated 133 of r²SCAN+rVV10's barriers to 0.008 eV on average (1% of their mean size), and 159 reaction energies to 0.012 eV (1%). A finer k-mesh moved such values by under 0.01 eV on average (under 1%), and by 0.17 eV at most.", "Energies are electronic ones, extrapolated to no smearing, with no zero-point, thermal or entropy terms and no spin–orbit coupling. They hold for this slab and coverage, and the slab's size wasn't varied for this case."], "reacting_bonds": {"site_and_mechanism": "at an OH bonded to one Ga, with that group's own hydrogen, from a start that also touches an OH bonded to one Ga", "bonds_to_form": ["H66–C98", "Al97–O65"], "bonds_to_break": ["O65–H66", "Al97–C98"], "pairs_that_the_search_drew_together": ["Al97–O61"]}, "outcome": "One saddle was found on the path.", "values": [{"quantity": "barrier", "definition": "The energy of the saddle less that of the path's start.", "eV": {"r²SCAN+rVV10": 0.77, "HSE06-D3(BJ)": 0.81, "rev-vdW-DF2": 0.75, "RPBE": 0.66, "ωB97M-V": 0.91}, "agreement": "The slab's 4 methods with dispersion span 0.16 eV, or 21% of r²SCAN+rVV10's value.", "zero_point_term_to_add_eV": {"r²SCAN+rVV10": -0.11}}, {"quantity": "saddle's energy from the gas", "definition": "The energy of the saddle less that of the reactants apart. It's negative where the saddle lies below the gas's level.", "eV": {"r²SCAN+rVV10": -0.81, "HSE06-D3(BJ)": -0.79, "rev-vdW-DF2": -0.64, "RPBE": 0.2, "ωB97M-V": -0.65}, "agreement": "The slab's 4 methods with dispersion agree on the sign, and span 0.17 eV, or 21% of r²SCAN+rVV10's value. RPBE, without dispersion, has the opposite sign to r²SCAN+rVV10.", "zero_point_term_to_add_eV": {"r²SCAN+rVV10": -0.01}}, {"quantity": "reverse barrier", "definition": "The energy of the saddle less that of the path's end.", "eV": {"r²SCAN+rVV10": 2.11, "HSE06-D3(BJ)": 2.09, "rev-vdW-DF2": 2.04, "RPBE": 1.99, "ωB97M-V": 2.22}, "agreement": "The slab's 4 methods with dispersion span 0.18 eV, or 9% of r²SCAN+rVV10's value.", "zero_point_term_to_add_eV": {"r²SCAN+rVV10": -0.13}}, {"quantity": "adsorption energy", "definition": "The energy of the path's start less that of the reactants apart. It's negative where the gas binds, before it reacts. Only places near the reacting sites were searched.", "eV": {"r²SCAN+rVV10": -1.58, "HSE06-D3(BJ)": -1.61, "rev-vdW-DF2": -1.39, "RPBE": -0.46, "ωB97M-V": -1.56}, "agreement": "The slab's 4 methods with dispersion agree on the sign, and span 0.22 eV, or 14% of r²SCAN+rVV10's value. RPBE, without dispersion, has the same sign as r²SCAN+rVV10.", "zero_point_term_to_add_eV": {"r²SCAN+rVV10": 0.1}}, {"quantity": "reaction energy", "definition": "The energy of the products apart less that of the reactants apart. It's negative where the step releases energy. The surface after was relaxed from this path's end, and may not be in its lowest form.", "eV": {"r²SCAN+rVV10": -2.71, "HSE06-D3(BJ)": -2.66, "rev-vdW-DF2": -2.51, "RPBE": -1.86, "ωB97M-V": -2.67}, "agreement": "The slab's 4 methods with dispersion agree on the sign, and span 0.20 eV, or 7% of r²SCAN+rVV10's value. RPBE, without dispersion, has the same sign as r²SCAN+rVV10.", "zero_point_term_to_add_eV": {"r²SCAN+rVV10": 0.08}}, {"quantity": "reaction energy before anything leaves", "definition": "The energy of the path's end less that of the reactants apart.", "eV": {"r²SCAN+rVV10": -2.91, "HSE06-D3(BJ)": -2.88, "rev-vdW-DF2": -2.69, "RPBE": -1.79, "ωB97M-V": -2.87}, "agreement": "The slab's 4 methods with dispersion agree on the sign, and span 0.22 eV, or 8% of r²SCAN+rVV10's value. RPBE, without dispersion, has the same sign as r²SCAN+rVV10.", "zero_point_term_to_add_eV": {"r²SCAN+rVV10": 0.12}}, {"quantity": "desorption energy of what leaves", "definition": "The energy of the products apart less that of the path's end. It includes the surface's relaxation afterwards, and no barrier to it was searched for.", "eV": {"r²SCAN+rVV10": 0.2, "HSE06-D3(BJ)": 0.22, "rev-vdW-DF2": 0.18, "RPBE": -0.07, "ωB97M-V": 0.2}, "agreement": "The slab's 4 methods with dispersion agree on the sign, and span 0.04 eV, or 20% of r²SCAN+rVV10's value. RPBE, without dispersion, has the opposite sign to r²SCAN+rVV10.", "zero_point_term_to_add_eV": {"r²SCAN+rVV10": -0.04}}], "rate_constants": {"about": "log₁₀ of rates in s⁻¹ over one saddle at one site, by harmonic transition-state theory. Each takes its method's energies, and r²SCAN+rVV10's quantum vibrations of the atoms that the zero-point terms cover, with those under 50 cm⁻¹ raised to that. The spread is that of the methods with dispersion. It isn't the whole error, since tunnelling, other paths, anharmonic motion and the other atoms' entropy are left out. None is given where a barrier is too low for the theory, or from a molecule that the method binds by under 3kT. They haven't been checked against measurements, and aren't rates of growth or etching.", "tables": [{"of": "From the gas over the saddle. It's for a free site and an ideal gas at 1 Torr, and holds while adsorbed molecules mostly desorb again. None is given where they would mostly fill the site.", "rates": [{"celsius": 300, "log10_per_second": {"r²SCAN+rVV10": null, "HSE06-D3(BJ)": null, "rev-vdW-DF2": 4.3, "RPBE": -3.1, "ωB97M-V": 4.3}}, {"celsius": 400, "log10_per_second": {"r²SCAN+rVV10": 4.7, "HSE06-D3(BJ)": 4.6, "rev-vdW-DF2": 3.5, "RPBE": -2.8, "ωB97M-V": 3.5}, "spread_in_decades": 1.2}]}, {"of": "From the path's start over the saddle. The molecule can desorb instead, so this doesn't rank gases by how readily they react.", "rates": [{"celsius": 100, "log10_per_second": {"r²SCAN+rVV10": 3.9, "HSE06-D3(BJ)": 3.3, "rev-vdW-DF2": 4.2, "RPBE": 5.4, "ωB97M-V": 2.0}, "spread_in_decades": 2.2}, {"celsius": 200, "log10_per_second": {"r²SCAN+rVV10": 5.8, "HSE06-D3(BJ)": 5.4, "rev-vdW-DF2": 6.1, "RPBE": 7.0, "ωB97M-V": 4.3}, "spread_in_decades": 1.8}, {"celsius": 300, "log10_per_second": {"r²SCAN+rVV10": 7.1, "HSE06-D3(BJ)": 6.8, "rev-vdW-DF2": 7.4, "RPBE": 8.1, "ωB97M-V": 5.9}, "spread_in_decades": 1.5}, {"celsius": 400, "log10_per_second": {"r²SCAN+rVV10": 8.0, "HSE06-D3(BJ)": 7.7, "rev-vdW-DF2": 8.2, "RPBE": 8.9, "ωB97M-V": 7.0}, "spread_in_decades": 1.2}]}, {"of": "Backwards from the path's end over the saddle. The molecule can desorb instead, so this doesn't rank gases by how readily they react.", "rates": [{"celsius": 100, "log10_per_second": {"r²SCAN+rVV10": -15.0, "HSE06-D3(BJ)": -14.7, "rev-vdW-DF2": -14.1, "RPBE": null, "ωB97M-V": -16.5}, "spread_in_decades": 2.4}, {"celsius": 200, "log10_per_second": {"r²SCAN+rVV10": -9.4, "HSE06-D3(BJ)": -9.1, "rev-vdW-DF2": -8.7, "RPBE": null, "ωB97M-V": -10.6}, "spread_in_decades": 1.9}, {"celsius": 300, "log10_per_second": {"r²SCAN+rVV10": -5.7, "HSE06-D3(BJ)": -5.5, "rev-vdW-DF2": null, "RPBE": null, "ωB97M-V": -6.7}}, {"celsius": 400, "log10_per_second": {"r²SCAN+rVV10": null, "HSE06-D3(BJ)": -2.9, "rev-vdW-DF2": null, "RPBE": null, "ωB97M-V": null}}]}]}, "notes": ["A separate search over sites and conformers found no product of this equation alone that lies more than 0.05 eV below this path's."], "states": {"about": "All of these are r²SCAN+rVV10's, unless a key names another method. An atom's number is its place in the cell, and a bonded neighbour is any atom within about 1.3 times the sum of the covalent radii, which at a saddle can be a mere contact. Energies count from the surface before the step, with any arriving gas far away. An imaginary wavenumber is from DFT's curvature along a direction that the optimiser's model gave, so its size is a lower limit. Stiff vibrations are the harmonic ones above 1300 cm⁻¹, of the atoms around the reacting bonds alone. A slab's gap and edges are those of the whole thin slab at its k-points, surface states and underside included, so they aren't the material's own. Those points omit Γ, so they can overstate even the slab's gap, and serve only to compare states. Where a molecule has no bound empty level, its LUMO is a state of its box. The dipole is the whole cell's, and is positive where its positive end is on top.", "in_order": [{"state": "the surface before the step", "is": "a minimum", "lengths_Å": {"O65–H66": 0.96}, "stiff_vibrations_per_cm": [3812, 3814], "bonded_neighbours_Å": {"O61": "H62 0.96, Ga49 1.81", "O65": "H66 0.96, Ga51 1.81", "H66": "O65 0.96"}, "bader_charges_e": {"O61": -1.22, "O65": -1.22, "H66": 0.57}, "gap_eV": {"r²SCAN+rVV10": 2.64, "HSE06-D3(BJ)": 3.11}, "band_edges_from_the_vacuum_eV": {"r²SCAN+rVV10": {"highest_filled": -5.56, "lowest_empty": -2.92}, "HSE06-D3(BJ)": {"highest_filled": -5.82, "lowest_empty": -2.71}}, "dipole_e_Å": 0.0}, {"state": "the arriving gas", "is": "a molecule of AlC₃H₉", "lengths_Å": {"Al97–C98": 1.95}, "bonded_neighbours_Å": {"Al97": "C98 1.95, C102 1.95, C106 1.95", "C98": "H101 1.09, H100 1.09, H99 1.10, Al97 1.95"}, "bader_charges_e": {"Al97": 2.35, "C98": -0.75}, "homo_lumo_gap_eV": {"r²SCAN+rVV10": 5.74, "HSE06-D3(BJ)": 6.39}}, {"state": "the path's start", "is": "a minimum", "energy_eV": -1.58, "lengths_Å": {"H66–C98": 2.77, "Al97–O65": 1.91, "O65–H66": 0.99, "Al97–C98": 1.99, "Al97–O61": 4.37}, "bonded_neighbours_Å": {"O61": "H62 0.96, Ga49 1.81", "O65": "H66 0.99, Ga51 1.88, Al97 1.91", "H66": "O65 0.99", "Al97": "O65 1.91, C98 1.99, C106 1.99, C102 1.99", "C98": "H100 1.10, H99 1.10, H101 1.10, Al97 1.99"}, "bader_charges_e": {"O61": -1.22, "O65": -1.39, "H66": 0.62, "Al97": 2.43, "C98": -0.68, "sum over the atoms from the gas": 0.01}, "gap_eV": {"r²SCAN+rVV10": 2.6, "HSE06-D3(BJ)": 3.1}, "dipole_e_Å": -0.36}, {"state": "the saddle", "is": "a saddle", "energy_eV": -0.81, "lengths_Å": {"H66–C98": 1.5, "Al97–O65": 1.84, "O65–H66": 1.18, "Al97–C98": 2.16, "Al97–O61": 3.51}, "angles_deg": {"O65–H66–C98": 155, "Al97–C98–H66": 55, "H66–O65–Al97": 69, "C98–Al97–O65": 81}, "imaginary_wavenumber_per_cm": 1123, "bonded_neighbours_Å": {"O61": "H62 0.96, Ga49 1.82", "O65": "H66 1.18, Ga51 1.83, Al97 1.84", "H66": "O65 1.18, Al97 1.79", "Al97": "H66 1.79, O65 1.84, C106 1.96, C102 1.96, C98 2.16", "C98": "H99 1.09, H101 1.09, H100 1.10, Al97 2.16"}, "bader_charges_e": {"O61": -1.22, "O65": -1.4, "H66": 0.47, "Al97": 2.43, "C98": -0.59}, "gap_eV": {"r²SCAN+rVV10": 2.65, "HSE06-D3(BJ)": 3.13}, "dipole_e_Å": 0.01}, {"state": "the path's end", "is": "a minimum", "energy_eV": -2.91, "lengths_Å": {"H66–C98": 1.09, "Al97–O65": 1.76, "O65–H66": 2.55, "Al97–C98": 4.07, "Al97–O61": 1.94}, "bonded_neighbours_Å": {"O61": "H62 0.96, Ga49 1.90, Al97 1.94", "O65": "Al97 1.76, Ga51 1.77", "H66": "C98 1.09", "Al97": "O65 1.76, O61 1.94, C106 1.98, C102 1.98", "C98": "H100 1.09, H99 1.09, H66 1.09, H101 1.09"}, "bader_charges_e": {"O61": -1.36, "O65": -1.45, "H66": 0.03, "Al97": 2.47, "C98": -0.02}, "gap_eV": {"r²SCAN+rVV10": 2.62, "HSE06-D3(BJ)": 3.09}, "dipole_e_Å": -0.16}, {"state": "the surface after the step", "is": "a minimum", "lengths_Å": {"Al97–O65": 1.76, "Al97–O61": 1.94}, "bonded_neighbours_Å": {"O61": "H62 0.96, Ga49 1.89, Al97 1.94", "O65": "Al97 1.76, Ga51 1.77", "Al97": "O65 1.76, O61 1.94, C102 1.98, C106 1.98"}, "bader_charges_e": {"O61": -1.36, "O65": -1.45, "Al97": 2.47}, "gap_eV": {"r²SCAN+rVV10": 2.62, "HSE06-D3(BJ)": 3.09}, "band_edges_from_the_vacuum_eV": {"r²SCAN+rVV10": {"highest_filled": -5.8, "lowest_empty": -3.18}, "HSE06-D3(BJ)": {"highest_filled": -6.06, "lowest_empty": -2.97}}, "dipole_e_Å": -0.18}, {"state": "the leaving gas", "is": "a molecule of CH₄", "lengths_Å": {"H66–C98": 1.09}, "bonded_neighbours_Å": {"H66": "C98 1.09", "C98": "H101 1.09, H66 1.09, H99 1.09, H100 1.09"}, "bader_charges_e": {"H66": 0.0, "C98": 0.02}, "homo_lumo_gap_eV": {"r²SCAN+rVV10": 9.74, "HSE06-D3(BJ)": 10.18}}]}, "structures": {"about": "Positions in Å of the reacting groups and the atoms that hold them, with the vacuum along +z. The slab is periodic in its plane, so two bonded atoms may be printed a cell apart. The minima and saddles are r²SCAN+rVV10's.", "the path's start": "Ga49 4.03 11.19 16.06; Ga51 8.08 11.34 15.98; O61 4.06 9.92 17.35; H62 4.47 10.21 18.18; O65 8.54 10.23 17.41; H66 9.53 10.12 17.38; Al97 7.99 10.18 19.24; C98 9.75 10.37 20.14; H99 10.42 9.53 19.95; H100 9.64 10.43 21.23; H101 10.27 11.29 19.84; C102 6.78 11.74 19.45; H103 7.25 12.69 19.14; H104 6.53 11.86 20.51; H105 5.82 11.69 18.92; C106 7.14 8.40 19.51; H107 6.09 8.34 19.20; H108 7.67 7.60 18.98; H109 7.15 8.13 20.57", "the saddle": "Ga49 4.00 11.24 16.03; Ga51 7.96 11.28 15.99; O61 4.17 10.03 17.38; H62 3.78 10.32 18.21; O65 7.94 10.14 17.42; H66 8.79 10.18 18.24; Al97 7.22 10.16 19.11; C98 9.32 10.20 19.64; H99 9.99 9.34 19.55; H100 8.95 10.16 20.67; H101 9.90 11.13 19.59; C102 6.45 11.88 19.64; H103 7.05 12.74 19.30; H104 6.36 11.96 20.73; H105 5.44 12.03 19.24; C106 6.47 8.46 19.72; H107 5.45 8.31 19.37; H108 7.06 7.59 19.38; H109 6.44 8.41 20.81", "the path's end": "Ga49 4.07 11.39 15.94; Ga51 7.87 11.20 16.10; O61 4.47 10.36 17.49; H62 3.75 9.81 17.82; O65 7.39 10.09 17.40; H66 9.38 10.48 18.93; Al97 6.08 10.31 18.55; C98 9.92 10.95 19.76; H99 10.58 10.22 20.24; H100 9.19 11.30 20.49; H101 10.50 11.80 19.40; C102 6.14 12.06 19.47; H103 6.93 12.72 19.10; H104 6.32 11.94 20.54; H105 5.20 12.62 19.38; C106 5.75 8.69 19.64; H107 5.01 7.99 19.23; H108 6.67 8.11 19.78; H109 5.39 8.95 20.64"}, "run_times": ["search for the step's paths with the learned potential PET-MAD and D3(BJ) (109 atoms): 3,777 s on 16 vCPUs (Intel Xeon).", "first guesses at the step's saddles with the learned potential PET-MAD and D3(BJ) (109 atoms): 272 s on 16 vCPUs (Intel Xeon).", "searches for saddles and their ends with a learned potential, and not DFT, 3 runs (109 atoms): 30 to 121 s each on one shared H100.", "turning groups about their bonds, with no energies: 2 s on 4 vCPUs (AMD EPYC).", "relaxations with a learned potential, and not DFT, 2 runs (104 to 109 atoms): 23 to 31 s each on one shared H100.", "checks of the proposed structures with the learned potential PET-MAD and D3(BJ), 2 runs (109 atoms): 36 to 186 s each on 8 vCPUs (AMD EPYC, Intel Xeon).", "r²SCAN+rVV10 relaxation in our DFT code, with the learned potential PET-MAD choosing the steps, 9 runs (96 to 109 atoms): 53 to 243 s each on 16 vCPUs (AMD EPYC, Intel Xeon).", "r²SCAN+rVV10 single point in our DFT code, with a search for lower electronic states, 12 runs (96 to 109 atoms): 147 to 564 s each on 16 vCPUs (AMD EPYC, Intel Xeon).", "r²SCAN+rVV10 relaxation of a molecule in our DFT code, with the learned potential PET-MAD choosing the steps, 3 runs (5 to 13 atoms): 16 to 27 s each on 8 vCPUs (AMD EPYC).", "r²SCAN+rVV10 single point of a molecule in our DFT code, with a search for lower electronic states, 3 runs (5 to 13 atoms): 23 to 34 s each on 8 vCPUs (AMD EPYC, AMD EPYC 9755).", "r²SCAN+rVV10 search for saddles and their ends in our DFT code, with the learned potential PET-MAD choosing the steps (109 atoms): 2,090 s on 16 vCPUs (AMD EPYC).", "search for the lowest product with the learned potential PET-MAD and D3(BJ) (109 atoms): 815 s on 16 vCPUs (AMD EPYC).", "rev-vdW-DF2 single point of a molecule in our DFT code, with a search for lower electronic states, 2 runs (5 to 13 atoms): 18 to 19 s each on 8 vCPUs (AMD EPYC).", "RPBE single point of a molecule in our DFT code, with a search for lower electronic states, 2 runs (5 to 13 atoms): 9 to 10 s each on 8 vCPUs (AMD EPYC).", "HSE06-D3(BJ) single point of a molecule in our DFT code, with a search for lower electronic states, 2 runs (5 to 13 atoms): 17 to 23 s each on 8 vCPUs (AMD EPYC).", "ωB97M-V single point of a molecule in our DFT code, with a search for lower electronic states, 2 runs (5 to 13 atoms): 50 to 65 s each on 8 vCPUs (AMD EPYC).", "rev-vdW-DF2 single point in our DFT code, with a search for lower electronic states (96 atoms): 128 s on 16 vCPUs (AMD EPYC).", "RPBE single point in our DFT code, with a search for lower electronic states (96 atoms): 107 s on 16 vCPUs (AMD EPYC).", "HSE06-D3(BJ) single point in our DFT code, with a search for lower electronic states (96 atoms): 29 s on one H200.", "ωB97M-V single point in our DFT code, with a search for lower electronic states (96 atoms): 72 s on one H200.", "rev-vdW-DF2 single points on 4 structures in our DFT code, with a search for lower electronic states (109 atoms): 557 s on 16 vCPUs (AMD EPYC).", "RPBE single points on 4 structures in our DFT code, with a search for lower electronic states (109 atoms): 551 s on 16 vCPUs (AMD EPYC).", "HSE06-D3(BJ) single points on 4 structures in our DFT code, with a search for lower electronic states (109 atoms): 117 s on one H100.", "ωB97M-V single points on 4 structures in our DFT code, with a search for lower electronic states (109 atoms): 314 s on one H100.", "r²SCAN+rVV10 force constants by finite differences in our DFT code, 5 runs (96 to 109 atoms): 907 to 4,567 s each on 16 vCPUs (AMD EPYC, Intel Xeon).", "r²SCAN+rVV10 force constants by finite differences in our DFT code, 2 runs (5 to 13 atoms): 90 to 294 s each on 8 vCPUs (AMD EPYC)."]}